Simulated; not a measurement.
{"formula": "C9H3N3", "space_group": "C2/c", "property": "spin–orbit splittings at the band edges", "method": {"name": "r²SCAN with spin–orbit coupling", "program": "dft", "known_error": "In our tests on 11 semiconductors with no atom heavier than tellurium, r²SCAN's split-off energies were typically 5% under the measured ones (in Carrier and Wei, arXiv:cond-mat/0403409), while its gaps are usually too narrow, and its spin splittings have had only one test against measurement (Sakano et al., arXiv:1205.3005)."}, "notes": ["The bands, and so the gap, were made self-consistent with spin–orbit coupling, with no atom moved.", "The crystal has an inversion, which with time reversal keeps every level twofold, so no band's spins are split.", "Coordinates of k are in the reciprocal axes of the conventional cell.", "The remaining notes are on the crystal's structure and ground state.", "In a crystal of molecules, the gap in r²SCAN+rVV10 was typically 35 to 45% narrower than by G₀W₀ in our tests."], "structure": {"cell": {"a": 14.027, "b": 8.476, "c": 7.296, "beta": 118.19}, "sites": [["C", "4e", 0, 0.0094, 0.25], ["C", "4e", 0, 0.177, 0.25], ["C", "4e", 0, 0.8673, 0.25], ["C", "8f", 0.0792, 0.4074, 0.3992], ["C", "8f", 0.1663, 0.4913, 0.5593], ["C", "8f", 0.2394, 0.4373, 0.1968], ["H", "4e", 0, 0.7401, 0.25], ["H", "8f", 0.1966, 0.1258, 0.6767], ["N", "4e", 0, 0.4924, 0.25], ["N", "8f", 0.0821, 0.2497, 0.4095]], "relaxed_in": "r²SCAN+rVV10", "starting_structure": "a measured one from the Crystallography Open Database"}, "values": {"r²SCAN_gap_without_the_coupling_eV": 3.29, "r²SCAN_gap_with_the_coupling_eV": 3.29, "valence_top_at": "zone-boundary point k = (0.5, 0.5, 0)", "conduction_bottom_at": "zone-boundary point k = (0.5, 0.5, 0)", "valence_spin_splitting_meV": 0, "valence_spin_splitting_coefficient_α_eV_Å": 0, "conduction_spin_splitting_meV": 0, "conduction_spin_splitting_coefficient_α_eV_Å": 0}, "ground_state": {"method": "r²SCAN+rVV10", "program": "dft", "energy_above_hull_meV_per_atom": 699, "magnetic_order": "none"}, "notes_on_the_results": {"notes": ["Without the coupling, neither edge is a threefold level that lies clear of the other bands, so no split-off energy is given.", "The remaining notes are on the crystal's structure and ground state.", "Its volume ends 6% smaller than in the measured structure from which it began. The calculation leaves out thermal and zero-point expansion."]}, "run_times": {"this_property": ["r²SCAN single point (30 atoms, 30 k-points): 10 s on 4 vCPUs (Intel Xeon).", "r²SCAN single point (30 atoms, 105 k-points): 18 s on 16 vCPUs (Intel Xeon).", "r²SCAN single point with band energies, 2 runs (30 atoms, 30 k-points): 10 s (bands at 43 k-points) and 15 s (bands at 77 k-points) on 16 vCPUs (Intel Xeon).", "r²SCAN+SOC single point with band energies (30 atoms, 30 k-points, with a search for the band edges over many further k-points): 26 s on 16 vCPUs (Intel Xeon).", "Together these used 19 vCPU-minutes."]}}